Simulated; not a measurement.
{"formula": "AgScSnSe3", "space_group": "Pnma", "property": "Bader charges", "method": {"name": "r²SCAN+rVV10, with Bader's analysis of the density", "program": "our DFT code", "known_error": "In our tests on over 100 crystals, our DFT code's and VASP's mean charges of an element differed by 0.01 e in the median, and by about 0.3 e at most, in perchlorates, where our DFT code's match a calculation with all the electrons."}, "notes": ["Sites are numbered by element in the order of the structure's list, and are given only where an element's atoms differ by 0.05 e or more.", "A Bader charge is not an oxidation state: in a salt it's usually smaller, and in an alloy it also counts how the atoms share the space.", "Our own script averages the atoms' charges, and gives any maximum of the density on a bond between two like atoms of a non-metal or metalloid to those atoms.", "The values leave out spin–orbit coupling.", "The remaining notes are on the crystal's structure and ground state.", "r²SCAN+rVV10 puts Cu's and Ag's filled d levels too high, so such a compound's gap is typically 0.6 to 1.1 eV too narrow, and can close."], "structure": {"cell": {"a": 12.485, "b": 3.839, "c": 12.303}, "sites": [["Ag", "4c", 0.1932, 0.25, 0.0984], ["Sc", "4c", 0.4843, 0.25, 0.8537], ["Sn", "4c", 0.3236, 0.25, 0.4152], ["Se", "4c", 0.0101, 0.25, 0.1937], ["Se", "4c", 0.2679, 0.25, 0.7894], ["Se", "4c", 0.3953, 0.25, 0.0528]], "relaxed_in": "r²SCAN+rVV10", "starting_structure": "a calculated one from the Open Quantum Materials Database"}, "values": {"mean_charges_e": {"Ag": 0.25, "Sc": 1.78, "Sn": 0.87, "Se": -0.97}, "charges_of_unlike_sites_e": {"Se1": -0.96, "Se2": -0.88, "Se3": -1.07}, "mean_basin_volumes_Å3": {"Ag": 21.1, "Sc": 11.4, "Sn": 24.6, "Se": 30.1}}, "ground_state": {"method": "r²SCAN+rVV10", "program": "our DFT code", "energy_above_hull_meV_per_atom": 87, "magnetic_order": "none"}, "run_times": {"this_property": ["Our DFT code, r²SCAN+rVV10 single point with Bader charges (24 atoms, 90 k-points): 25 s on 16 vCPUs (AMD EPYC)."]}}